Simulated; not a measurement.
{"film": "Mo3Si", "face": "Mo₃Si(110)", "precursor": "MoH2Cp2", "co_reactants": ["SiH4"], "abbreviations": {"CpH": "cyclopentadiene, C5H6", "Cp": "cyclopentadienyl, C5H5"}, "about": "A calculated cycle of thermal atomic layer deposition (ALD), in growth on one face of the film itself, so it says nothing of nucleation on another material. Its values are calculated, and use a measurement only where they say so. The precursor and the process may never have been tried, and volatility wasn't calculated. * marks an adsorbed species, (g) a gas and (s) a solid. Formulas show which atoms are joined, and no multiple bonds.", "caveat": "In rev-vdW-DF2's tests of this slab with Cl, CO and an adatom, a finer k-mesh than the energies' moved an energy of adsorption by up to 0.008 eV (0.5%), a wider cell (where the site was the same) by 0.005 eV (0.3%), and more held layers by 0.05 eV (3.1%), where the percentages are of those energies' mean size.", "series": ["Thermal ALD on Mo₃Si(110) with SiH4, in which the metal's precursor changes", "Thermal ALD on Mo₃Si(110) from MoH2Cp2, in which the co-reactant changes", "Thermal ALD from MoH2Cp2 and SiH4, in which the film or its face changes"], "conditions": "MoH2Cp2 at 10 Pa for 2 s, then SiH4 at 100 Pa for 10 s, each followed by 5 s in vacuum.", "method": {"slab": "The slab was cut from the crystal at rev-vdW-DF2's lattice (a = 4.891 Å), and is 6.7 Å thick, with its lowest 44% of atoms held and Si outermost. In rev-vdW-DF2 it had the lowest surface energy of 15 endings of 5 low-index faces that aren't polar, each in its smallest cell, at chemical potentials midway between those of the film's equilibria with its two neighbouring solids.", "dft": "Plane-wave PAW DFT in our DFT code. Each adsorbed fragment and each step was calculated alone on a slab about 11 to 14 Å wide. Learned potentials proposed poses and paths, and rev-vdW-DF2 gave the structures and the adsorbates' harmonic vibrations. r²SCAN+rVV10, optB88-vdW and RPBE are single points on those. optB88-vdW is close kin to rev-vdW-DF2, so their agreement shows little. RPBE has no dispersion, and can leave a molecule unbound on those structures, which acts as a false barrier to its landing, so its kinetics means little for bulky precursors.", "network": "The steps were listed by rule: the loss of each ligand, the scissions of small fragments, chosen transfers of H and of ligands, and the ways to volatile products. A step outside that list may be faster. A metal complex or silane that any of our cycles doses is taken only in the pose in which it lands, even where a step makes it on the face. Some have a form that is lower by 0.2 to about 2 eV, so such a step can be far too slow. A larger ligand breaks down only by the one or two routes that a rough search with the learned potential PET-MAD found easiest, and takes H in one order. That choice matters: for one Ru precursor, adding other cycles' carbon fragments cut the growth 7 to 600 times, and the precursor's own deposition thousands of times.", "rates": "Harmonic transition-state theory, on the adsorbates' own modes less a saddle's lowest, with those under 50 cm⁻¹ raised to that, and ideal gases with their full entropy. There's no tunnelling, and equivalent paths count once. Diffusion and a molecule's landing in its adsorbed state are assumed to have no barrier. An atom joins or leaves a solid, with no barrier, as a bare adatom. On a flat face a lone one usually lies well above the solid, so the last ligand may leave more easily at a real step or island. A metal atom can also do so with one of the face's O, as at a kink, and in a further run with one halogen. Either can give etching, which may or may not be real. Where DFT's layers of a compound film's own elements, or of Al or Zn, gather into islands, atoms also pass straight between those and the solids, which can speed etching as well as growth, though a step's values are a lone adatom's. Other atoms first have to leave theirs.", "simulation": "Our own mean-field rate equations, with 15 sites a nm² and nothing fitted to measurements, ran from the clean face for up to 100 cycles. Residues can go on building up for thousands, so even a growth that isn't marked as still changing may later fall, or stop. By-products never return, one with a metal, Si or B but no C or H leaves no faster than its vapour pressure in that functional allows (where it isn't also a reactant, and the calculated solids and 100 Pa of O2 can make it up; RPBE's is often many powers of ten above the others', and can give false etching), and the face keeps its structure. In a cycle, residues stay on top and block the face, and a solid that their chemical potentials favour is only noted. The precursor was also run by itself, on the steps that all its cycles on this face share, and once more with its metal's carbides, nitrides, oxides and phosphides free to grow and one atomic layer of the film within reach. Any carbon of its own can also become graphite, with no barrier, in a third such run, and in no other. In those three its own O, and its N except on a nitride, are crowded as its other fragments are. No other solid has a surface of its own, so the model can miss the growth of an oxide that ends a real window. The cycles ended sooner only where they repeated exactly, or were very slow to integrate. Any others are marked as still changing if their deposit varied by over 5% plus 0.005 atoms a nm² in the last 30, unless they swing. A swing's mean can depend on the time steps. The metal and each calculated compound of the film's two elements can grow, with no barrier to nucleation or to mixing, though a bare metal atom reaches a compound only through its pure solid, and one atomic layer of the earlier film can react in each cycle, or in the whole of a reactant's run by itself. Many windows rest on that depth. Si or B that nothing takes up stays adsorbed, so its dose limits itself by assumption. Bare foreign adatoms that are under 1e-20 a site name no solid, unless the face also holds islands of them, or bare carbon chains.", "crowding": "A fragment's binding weakens as in DFT's layers of it, or of one with the same two or more atoms other than H, and steeply beyond the densest, which a small cell can make too sharp for a large ligand. Any other, and NH3, is raised by the layer's spreading pressure times its van der Waals footprint, and if it's volatile by at most its binding. Any attraction in DFT's layers is left out, unless single atoms gather into islands. A gas with a calculated vapour pressure counts as volatile above 1e-4 Pa, a sharp switch that can itself start or stop the growth. Only this cycle's own layers lend their curves, so another cycle on this face may crowd the same fragment differently. A molecule that may lie on top of the layer takes almost no room, so one that evaporates slowly can pile up past a layer. A metal complex's saddle is raised as its reactants are, and any other by the mean of its two sides. There are no hydrogen bonds between unlike species, so NH3 and H2O are hindered too much. In 5678 of our rev-vdW-DF2 calculations of a fragment or a saddle in a layer of another, made after this rule was chosen, the mean rise was 0.52 eV, and 0.80 eV by this rule, whose mean error was 0.50 eV (77% of the rises' mean size). 40% of those layers were of O, CO, Cl or F, and 75% on pure metals. A full layer can jam, since a step's products need their whole size in it, which can give a false lack of growth. Growth can be very sensitive to those sizes: making one residue 7% smaller cut one cycle's a hundredfold, and giving fragments that differ only in H their own sizes, in place of one, moved some onsets by over 200 K, in several functionals alike. The model also assumes that H crowds only H, that bare metal atoms crowd only each other, that a co-reactant's own O, N, halogen, Si, B, Al or Zn species crowd only each other (but for O beside a halide or oxide precursor), and that all the rest crowd each other. In DFT's layers those groups do crowd each other. The assumption stands in for a real layer's defects and for reactions on top of it, so the groups' amounts can add up to more than a real face holds. One further run has a single group. Where a layer was calculated in two cells, and its lone fragment binds more strongly in the wider one than in the narrower, that gain is left out, as is any smaller repulsion."}, "checks_against_measurements": ["This model missed our pass mark against published processes (70% of each outcome right, and temperatures within 50 K, better than guessing their median and 75% in order). So did an earlier version, whose cases guided its changes. It ran at its own doses, on flat faces, and is fitted to no case, but wasn't built blind to any. Growth counted, self-limited or not, at any temperature that the paper tried, unless one foreign solid stayed favoured. The figures are rev-vdW-DF2's. Its new cases are too few for a pass. Of 6 processes that grew the metal, it grew it in 3, but all of those are just old cases with one more dose. In 6 that grew an oxide or a nitride, it grew no metal, but nothing else either. For 7 precursors, its temperatures of decomposition were a mean 219 K from the published ones (42% of the absolute temperature; +162 K with its sign), or 120 K (23%; +40 K) if their carbon can become graphite, against 85 K for guessing their median. Many of the published ones are only upper bounds, and one is disputed. On the old cases, which are no test of the changes, it grew the metal in 19 of the 24 that did (RPBE in 4, and rev-vdW-DF2 in 2 if every adsorbate crowds every other), and wrongly in 3 of the 11 that didn't. It was off by 78 K (16%; +58 K) in 18 lowest reported temperatures of growth, against 47 K for guessing, and by 267 K (50%; +255 K) in 8 of decomposition, or 126 K (24%; +37 K) with graphite, against 86 K. Temperatures outside 50 to 650 °C count as those ends, and without graphite 9 of the 15 precursors didn't decompose below 650 °C. Most of the processes that grew the metal burn the ligands of Ru, Rh or Ir, and none confirms the model's growth from a chloride, or of a silicide or an aluminide.", "Against the tabulated enthalpies of 26 whole reactions of 12 precursors (halides, carbonyls and RuO₄), for each molecule of precursor, the mean absolute error was 1.57 eV (47% of the mean size) in rev-vdW-DF2, 1.59 (47%) in r²SCAN+rVV10, 1.94 (57%) in optB88-vdW and 1.76 (52%) in RPBE. Every one was too far uphill in every method, so the methods' spread doesn't show this error. VASP repeated three of them in all but RPBE, and was a further 0.05 to 0.36 eV uphill (2% to 13% of the error). In rev-vdW-DF2, 93 differences between them of over 0.3 eV (5.1 on average) were 15% off, and 95% had the right sign. So rev-vdW-DF2 missed our pass mark (0.5 eV and 15%). For 3 that burn two precursors' ligands, the mean absolute error was 5.53 eV (8.9% of the mean size) in rev-vdW-DF2, 4.46 (7.1%) in r²SCAN+rVV10, 5.67 (9.1%) in optB88-vdW and 4.88 (7.8%) in RPBE. So rev-vdW-DF2 missed our pass mark (the same).", "Against 15 barriers of small molecules on Ru, Rh, Ir and NiAl, derived from measurements (three are those of functionals that match molecular beams, one of them RPBE), the mean absolute error was 0.41 eV (46% of the mean size) in rev-vdW-DF2, 0.50 (55%) in r²SCAN+rVV10, 0.35 (39%) in optB88-vdW and 0.16 (18%) in RPBE. On average rev-vdW-DF2 put the 7 from the gas 0.56 eV (77%) too low, the 5 splittings on the surface 0.29 eV (31%) too low and the 3 recombinations 0.28 eV (22%) too high. In rev-vdW-DF2, 29 differences between them of over 0.2 eV (0.87 on average) were 58% off, and 86% had the right sign. So rev-vdW-DF2 missed our pass mark (0.2 eV and 25%, with differences under 50% off and 85% right in sign). RPBE met it. Trends between faces are barely tested. No measured case had a halogen, a precursor or a large ligand, or was on Mo or a silicide.", "Against 9 binding energies of H, O and small molecules on Ru, Rh and Ir, derived from measurements, the mean absolute error was 0.33 eV (29% of the mean size) in rev-vdW-DF2, 0.49 (43%) in r²SCAN+rVV10, 0.33 (29%) in optB88-vdW and 0.29 (25%) in RPBE. In rev-vdW-DF2, all of them were too strong. RPBE's error is mostly that of NH₃ and two alkanes, which it binds too weakly or not at all. In rev-vdW-DF2, 7 differences between them of over 0.2 eV (0.61 on average) were 25% off, and 100% had the right sign. So rev-vdW-DF2 missed our pass mark (0.2 eV and 25%, with differences under 50% off and 85% right in sign). Trends between faces are barely tested. No measured case had a halogen, a precursor or a large ligand, or was on Mo or a compound."], "this_network": {"fragments": 62, "steps": {"with a saddle": 85, "with an estimated top": 2}, "layers": 12}, "how_steps_are_given": "Each functional's list is the reaction energy and the barrier (electronic, in eV), and log10 of the rate constant per second at 200, 300 and 400 °C. All are for the bare face, and count from reactants that lie apart, so crowding changes them. A rate is the constant times each reactant's coverage, and a landing's is for one site at its dose's pressure. The bonds and the prefactor are rev-vdW-DF2's, and the prefactor goes with the electronic barrier at 300 °C. The lists of fastest steps rank only scissions, chosen transfers and desorption, and not additions or most other reverse steps, which may be faster.", "cycle": {"simulation": "rev-vdW-DF2's at 400 °C", "outcome": "no growth of Mo3Si, with solid SiC favoured", "route": "A closed route for one unit of film, which doesn't run at any useful rate. It's pieced together from the commonest steps in any of that simulation's cycles, with a preference for taking up a co-reactant and for ordinary by-products.", "net": {"reaction": "3 MoH2Cp2(g) + SiH4(g) → Mo3Si(s) + 6 CpH(g) + 2 H2(g)", "electronic energy, and free energy at 200, 300 and 400 °C with each gas at 1 bar, in eV": {"rev-vdW-DF2": [-0.81, -3.71, -4.34, -4.96], "r²SCAN+rVV10": [-0.49, -3.39, -4.02, -4.64], "optB88-vdW": [-0.69, -3.58, -4.22, -4.84], "RPBE": [-1.6, -4.49, -5.13, -5.75]}, "agreement": "The functionals agree on the sign at 300 °C, where they differ by up to 1.11 eV, or 25% of its mean size.", "by_other_methods": {"about": "Enthalpy at 298 K, partly from measurement. The gases and the solid's free atoms are in each method, in Gaussians, with rev-vdW-DF2's vibrations. The atoms condense by their elements' measured enthalpies of sublimation (CRC Handbook, 2000), and a compound forms from its elements in rev-vdW-DF2. It has no spin–orbit coupling, whose lowering of a heavy atom would put deposition further downhill. No rate or simulation uses it. Against the tabulated enthalpies of 12 reductions of gaseous halides and oxides by H₂, the mean absolute error was 0.46 eV (20% of the mean size) in ωB97M-V, 0.55 (23%) in ωB97M(2) and 0.35 (15%) in CCSD(T). So ωB97M-V missed our pass mark (0.5 eV and 15%). On the 26 reactions by which the slabs' methods were checked, the mean absolute error was 0.72 eV (21% of the mean size) in ωB97M-V, 0.85 (25%) in ωB97M(2) and 0.32 (9.4%) in CCSD(T). On the 3 that burn ligands, the mean absolute error was 1.68 eV (2.7% of the mean size) in ωB97M-V, 1.68 (2.7%) in ωB97M(2) and 0.32 (2.1%) in CCSD(T) (on the 1 that gave a value). No scored case had Rh or Ir.", "enthalpy_at_25_°C_eV": {"CCSD(T)": -1.69, "ωB97M-V": -2.55, "ωB97M(2)": -0.6}}}, "doses": [{"dose": "MoH2Cp2", "sum": "3 MoH2Cp2(g) + Si* → Mo3Si(s) + 6 CpH(g)", "steps": [{"step": "MoH2Cp2(g) → MoH2Cp2*", "times": "3", "rev-vdW-DF2": [-1.43, 0.0, 3.7, 3.7, 3.7], "r²SCAN+rVV10": [-1.45, 0.0, 3.7, 3.7, 3.7], "optB88-vdW": [-1.45, 0.0, 3.7, 3.7, 3.7], "RPBE": [0.24, 0.24, -3.6, -3.1, -2.7]}, {"step": "MoH2Cp2* → MoH2(Cp)* + (Cp)*", "times": "3", "note": "Its top isn't a converged saddle, but is held where a learned potential's was.", "rev-vdW-DF2": [-1.2, 0.0, 13.0, 13.1, 13.1], "r²SCAN+rVV10": [-1.25, 0.0, 13.0, 13.1, 13.1], "optB88-vdW": [-1.15, 0.0, 13.0, 13.1, 13.1], "RPBE": [-1.25, 0.0, 13.0, 13.1, 13.1], "log10_prefactor": 13.1}, {"step": "MoH2(Cp)* → MoH(Cp)* + H*", "times": "3", "rev-vdW-DF2": [-0.06, 0.14, 11.7, 11.9, 12.1], "r²SCAN+rVV10": [-0.11, 0.16, 11.4, 11.7, 11.9], "optB88-vdW": [-0.02, 0.12, 11.9, 12.1, 12.2], "RPBE": [-0.04, 0.14, 11.7, 11.9, 12.1], "bonds_at_the_saddle": "Mo–H 2.50 Å", "log10_prefactor": 13.1}, {"step": "MoH(Cp)* → Mo(Cp)* + H*", "times": "3", "rev-vdW-DF2": [0.12, 0.38, 9.4, 10.1, 10.6], "r²SCAN+rVV10": [0.14, 0.43, 8.9, 9.7, 10.2], "optB88-vdW": [0.17, 0.36, 9.6, 10.3, 10.7], "RPBE": [0.15, 0.43, 8.9, 9.7, 10.2], "bonds_at_the_saddle": "Mo–H 2.57 Å", "log10_prefactor": 13.5}, {"step": "Mo(Cp)* → Mo(cyclo[CCHCHCHCH])* + H*", "times": "3", "rev-vdW-DF2": [0.55, 1.63, -3.8, -1.0, 0.9], "r²SCAN+rVV10": [0.53, 1.7, -4.6, -1.7, 0.4], "optB88-vdW": [0.63, 1.7, -4.5, -1.6, 0.4], "RPBE": [0.82, 1.82, -5.8, -2.7, -0.5], "bonds_at_the_saddle": "C–H 1.66 Å", "log10_prefactor": 13.3}, {"step": "Mo(cyclo[CCHCHCHCH])* → Mo* + cyclo[CCHCHCHCH]*", "times": "3", "rev-vdW-DF2": [1.59, 2.49, -12.3, -7.7, -4.5], "r²SCAN+rVV10": [1.78, 2.69, -14.4, -9.4, -6.0], "optB88-vdW": [1.55, 2.39, -11.2, -6.8, -3.7], "RPBE": [1.67, 2.42, -11.5, -7.1, -3.9], "bonds_at_the_saddle": "Mo–C 2.82 Å", "log10_prefactor": 14.2}, {"step": "cyclo[CCHCHCHCH]* + H* → (Cp)*", "times": "3", "rev-vdW-DF2": [0.0, 0.95, 3.6, 5.4, 6.6], "r²SCAN+rVV10": [-0.02, 1.01, 3.1, 4.9, 6.2], "optB88-vdW": [-0.1, 0.95, 3.7, 5.4, 6.6], "RPBE": [-0.26, 0.82, 5.0, 6.5, 7.6], "bonds_at_the_saddle": "C–H 1.71 Å", "log10_prefactor": 13.8}, {"step": "(Cp)* + H* → CpH*", "times": "6", "rev-vdW-DF2": [-0.4, 0.39, 8.9, 9.5, 10.0], "r²SCAN+rVV10": [-0.42, 0.48, 7.9, 8.7, 9.3], "optB88-vdW": [-0.37, 0.36, 9.2, 9.8, 10.2], "RPBE": [-0.26, 0.41, 8.6, 9.3, 9.8], "bonds_at_the_saddle": "C–H 1.58 Å", "log10_prefactor": 12.9}, {"step": "CpH* → CpH(g)", "times": "6", "rev-vdW-DF2": [1.32, 1.32, 4.7, 7.1, 8.8], "r²SCAN+rVV10": [1.42, 1.42, 3.7, 6.3, 8.1], "optB88-vdW": [1.23, 1.23, 5.7, 7.9, 9.5], "RPBE": [0.08, 0.08, 13.0, 13.1, 13.1], "log10_prefactor": 18.8}, {"step": "Mo* → Mo(s)", "times": "3", "reaction_energy_eV": {"rev-vdW-DF2": -1.19, "r²SCAN+rVV10": -1.27, "optB88-vdW": -1.19, "RPBE": -1.09}}, {"step": "3 Mo(s) + Si* → Mo3Si(s)", "reaction_energy_eV": {"rev-vdW-DF2": -0.87, "r²SCAN+rVV10": -1.03, "optB88-vdW": -0.8, "RPBE": -0.95}}]}, {"dose": "SiH4", "sum": "SiH4(g) → 2 H2(g) + Si*", "steps": [{"step": "SiH4(g) → SiH4*", "rev-vdW-DF2": [-1.39, 0.0, 5.2, 5.1, 5.1], "r²SCAN+rVV10": [-1.52, 0.0, 5.2, 5.1, 5.1], "optB88-vdW": [-1.25, 0.0, 5.2, 5.1, 5.1], "RPBE": [-0.84, 0.0, 5.2, 5.1, 5.1]}, {"step": "SiH4* → SiH3* + H*", "rev-vdW-DF2": [0.13, 0.2, 11.7, 12.0, 12.2], "r²SCAN+rVV10": [0.06, 0.23, 11.3, 11.7, 12.0], "optB88-vdW": [0.25, 0.25, 10.9, 11.4, 11.7], "RPBE": [0.23, 0.23, 11.1, 11.5, 11.9], "bonds_at_the_saddle": "Si–H 2.41 Å", "log10_prefactor": 13.8}, {"step": "SiH3* → SiH2* + H*", "rev-vdW-DF2": [0.09, 0.1, 11.9, 12.1, 12.3], "r²SCAN+rVV10": [0.13, 0.13, 11.4, 11.7, 12.0], "optB88-vdW": [0.1, 0.1, 11.8, 12.0, 12.2], "RPBE": [0.14, 0.14, 11.3, 11.6, 11.9], "bonds_at_the_saddle": "Si–H 2.32 Å", "log10_prefactor": 13.0}, {"step": "SiH2* → SiH* + H*", "rev-vdW-DF2": [0.23, 0.23, 10.7, 11.2, 11.5], "r²SCAN+rVV10": [0.19, 0.19, 11.1, 11.5, 11.8], "optB88-vdW": [0.29, 0.29, 10.1, 10.6, 11.1], "RPBE": [0.28, 0.28, 10.1, 10.7, 11.1], "bonds_at_the_saddle": "Si–H 2.43 Å", "log10_prefactor": 13.2}, {"step": "SiH* → Si* + H*", "rev-vdW-DF2": [0.02, 0.29, 10.3, 10.8, 11.1], "r²SCAN+rVV10": [0.04, 0.39, 9.2, 9.9, 10.3], "optB88-vdW": [0.14, 0.35, 9.6, 10.2, 10.6], "RPBE": [0.16, 0.37, 9.5, 10.1, 10.5], "bonds_at_the_saddle": "Si–H 1.86 Å", "log10_prefactor": 13.3}, {"step": "2 H* → H2*", "times": "2", "rev-vdW-DF2": [-0.2, 0.04, 13.0, 13.1, 13.1], "r²SCAN+rVV10": [-0.16, 0.1, 13.0, 13.1, 13.1], "optB88-vdW": [-0.27, 0.0, 13.0, 13.1, 13.1], "RPBE": [-0.3, 0.0, 13.0, 13.1, 13.1], "bonds_at_the_saddle": "H–H 1.39 Å", "log10_prefactor": 13.4}, {"step": "H2* → H2(g)", "times": "2", "rev-vdW-DF2": [0.38, 0.38, 11.6, 12.2, 12.5], "r²SCAN+rVV10": [0.45, 0.45, 10.9, 11.5, 12.0], "optB88-vdW": [0.32, 0.32, 12.2, 12.6, 12.9], "RPBE": [0.16, 0.16, 13.0, 13.1, 13.1], "log10_prefactor": 15.5}]}]}, "competing_reactions": {"fastest_steps_of_each_reactant_and_ligand": {"MoH2Cp2*": [{"step": "MoH2Cp2* → MoH2(Cp)* + (Cp)*", "values": "as above"}, {"step": "MoH2Cp2* → MoH2(cyclo[CCHCHCHCH])(Cp)* + H*", "rev-vdW-DF2": [-1.09, 0.2, 12.1, 12.3, 12.5], "r²SCAN+rVV10": [-1.18, 0.2, 12.1, 12.3, 12.5], "optB88-vdW": [-1.03, 0.3, 11.1, 11.5, 11.7], "RPBE": [-0.96, 0.29, 11.1, 11.5, 11.8], "bonds_at_the_saddle": "C–H 1.33 Å", "log10_prefactor": 14.1}, {"step": "MoH2Cp2* + H* → MoHCp2* + H2*", "rev-vdW-DF2": [-0.3, 0.24, 11.3, 11.7, 12.0], "r²SCAN+rVV10": [-0.38, 0.27, 11.0, 11.4, 11.8], "optB88-vdW": [-0.31, 0.22, 11.5, 11.9, 12.1], "RPBE": [-0.35, 0.2, 11.7, 12.0, 12.3], "bonds_at_the_saddle": "Mo–H 2.02 Å, H–H 1.26 Å", "log10_prefactor": 13.8}, {"step": "MoH2Cp2* → MoH2Cp2(g)", "rev-vdW-DF2": [1.43, 1.43, 2.5, 5.2, 7.0], "r²SCAN+rVV10": [1.45, 1.45, 2.3, 5.0, 6.8], "optB88-vdW": [1.45, 1.45, 2.3, 5.0, 6.9], "RPBE": [-0.24, 0.0, 13.0, 13.1, 13.1], "log10_prefactor": 17.8}], "SiH4*": [{"step": "SiH4* → SiH3* + H*", "values": "as above"}, {"step": "SiH4* → SiH4(g)", "rev-vdW-DF2": [1.39, 1.39, 2.0, 4.5, 6.2], "r²SCAN+rVV10": [1.52, 1.52, 0.7, 3.4, 5.3], "optB88-vdW": [1.25, 1.25, 3.5, 5.7, 7.3], "RPBE": [0.84, 0.84, 8.0, 9.4, 10.4], "log10_prefactor": 16.8}], "(Cp)*": [{"step": "(Cp)* → cyclo[CCHCHCHCH]* + H*", "rev-vdW-DF2": [0.0, 0.96, 4.1, 5.6, 6.7], "r²SCAN+rVV10": [0.02, 1.03, 3.4, 5.0, 6.2], "optB88-vdW": [0.1, 1.05, 3.2, 4.8, 6.0], "RPBE": [0.26, 1.08, 2.8, 4.6, 5.8], "bonds_at_the_saddle": "C–H 1.71 Å", "log10_prefactor": 14.1}]}, "the_precursor_alone": {"about": "One dose and purge of the precursor on the clean face at 400 °C, in rev-vdW-DF2's simulation.", "gases_given_off_less_taken_up_per_nm2": {"H2(g)": 6.4, "MoH2Cp2(g)": -1.6, "C2H2(g)": 0.082, "CpH(g)": 0.037}, "left_on_each_nm2": {"C2*": 3.9, "Mo(cyclo[CCHCHCHCH])*": 1.6}, "one_of_its_routes": "MoH2Cp2(g) → Mo(cyclo[CCHCHCHCH])* + 4 H2(g) + 5/2 C2*", "steps": [{"step": "MoH2Cp2(g) → MoH2Cp2*", "values": "as above"}, {"step": "MoH2Cp2* → MoH2(Cp)* + (Cp)*", "values": "as above"}, {"step": "MoH2(Cp)* → MoH(Cp)* + H*", "values": "as above"}, {"step": "MoH(Cp)* → Mo(Cp)* + H*", "values": "as above"}, {"step": "Mo(Cp)* → Mo(cyclo[CCHCHCHCH])* + H*", "values": "as above"}, {"step": "(Cp)* → cyclo[CCHCHCHCH]* + H*", "values": "as above"}, {"step": "cyclo[CCHCHCHCH]* → cyclo[CCCHCHCH]* + H*", "rev-vdW-DF2": [0.49, 1.02, 3.8, 5.5, 6.7], "r²SCAN+rVV10": [0.45, 1.04, 3.6, 5.3, 6.5], "optB88-vdW": [0.56, 1.08, 3.1, 4.9, 6.2], "RPBE": [0.44, 0.99, 4.1, 5.7, 6.9], "bonds_at_the_saddle": "C–H 1.60 Å", "log10_prefactor": 14.4}, {"step": "cyclo[CCCHCHCH]* → CCHCHCHC*", "rev-vdW-DF2": [0.19, 1.06, 2.3, 4.2, 5.6], "r²SCAN+rVV10": [0.29, 1.19, 1.0, 3.1, 4.6], "optB88-vdW": [0.17, 1.06, 2.4, 4.3, 5.6], "RPBE": [0.34, 1.11, 1.9, 3.8, 5.2], "bonds_at_the_saddle": "C–C 2.14 Å", "log10_prefactor": 13.6}, {"step": "CCHCHCHC* → CHCHC* + CHC*", "rev-vdW-DF2": [-0.06, 1.21, 0.4, 2.5, 4.0], "r²SCAN+rVV10": [-0.15, 1.17, 0.9, 2.9, 4.4], "optB88-vdW": [0.03, 1.3, -0.5, 1.8, 3.4], "RPBE": [0.22, 1.43, -1.9, 0.6, 2.4], "bonds_at_the_saddle": "C–C 2.14 Å", "log10_prefactor": 13.2}, {"step": "CHCHC* → CHC* + CH*", "rev-vdW-DF2": [0.94, 1.69, -3.6, -0.6, 1.5], "r²SCAN+rVV10": [1.03, 1.84, -5.2, -1.9, 0.4], "optB88-vdW": [0.99, 1.7, -3.8, -0.7, 1.4], "RPBE": [1.08, 1.73, -4.1, -1.0, 1.2], "bonds_at_the_saddle": "C–C 2.08 Å", "log10_prefactor": 14.2}, {"step": "CHC* → C2* + H*", "times": "2", "rev-vdW-DF2": [0.51, 0.95, 4.4, 6.0, 7.1], "r²SCAN+rVV10": [0.48, 0.99, 4.0, 5.6, 6.8], "optB88-vdW": [0.56, 0.98, 4.1, 5.7, 6.9], "RPBE": [0.61, 1.02, 3.7, 5.4, 6.6], "bonds_at_the_saddle": "C–H 1.53 Å", "log10_prefactor": 14.3}, {"step": "CH* → C* + H*", "rev-vdW-DF2": [1.02, 1.3, 0.4, 2.7, 4.3], "r²SCAN+rVV10": [1.06, 1.41, -0.7, 1.7, 3.4], "optB88-vdW": [1.1, 1.34, 0.0, 2.3, 3.9], "RPBE": [1.14, 1.41, -0.7, 1.8, 3.5], "bonds_at_the_saddle": "C–H 1.61 Å", "log10_prefactor": 14.1}, {"step": "2 C* → C2*", "times": "1/2", "rev-vdW-DF2": [-1.4, 0.31, 9.8, 10.4, 10.8], "r²SCAN+rVV10": [-1.55, 0.33, 9.6, 10.2, 10.6], "optB88-vdW": [-1.43, 0.35, 9.4, 10.0, 10.5], "RPBE": [-1.37, 0.29, 10.0, 10.5, 10.9], "bonds_at_the_saddle": "C–C 2.10 Å", "log10_prefactor": 13.1}, {"step": "2 H* → H2*", "times": "4", "values": "as above"}, {"step": "H2* → H2(g)", "times": "4", "values": "as above"}]}, "by_thermodynamics": {"about": "Each reactant's most favourable overall reaction by itself or with the film, whatever its rate, among the calculated solids and this network's gases, by rev-vdW-DF2's free energy at 300 °C.", "MoH2Cp2": {"reaction": "57/4 Mo3Si(s) + MoH2Cp2(g) → 19/4 Mo5Si3(s) + 10 Mo2C(s) + 6 H2(g)", "electronic energy, and free energy at 200, 300 and 400 °C with each gas at 1 bar, in eV": {"rev-vdW-DF2": [-3.91, -8.16, -8.78, -9.41], "r²SCAN+rVV10": [-2.19, -6.44, -7.05, -7.68], "optB88-vdW": [-3.9, -8.15, -8.76, -9.39], "RPBE": [-1.16, -5.41, -6.03, -6.66]}, "agreement": "The functionals agree on the sign at 300 °C, where they differ by up to 2.75 eV, or 36% of its mean size."}, "SiH4": {"reaction": "5/4 Mo3Si(s) + SiH4(g) → 3/4 Mo5Si3(s) + 2 H2(g)", "electronic energy, and free energy at 200, 300 and 400 °C with each gas at 1 bar, in eV": {"rev-vdW-DF2": [-0.94, -1.47, -1.57, -1.67], "r²SCAN+rVV10": [-0.94, -1.47, -1.57, -1.67], "optB88-vdW": [-0.76, -1.29, -1.38, -1.49], "RPBE": [-0.76, -1.28, -1.38, -1.49]}, "agreement": "The functionals agree on the sign at 300 °C, where they differ by up to 0.19 eV, or 13% of its mean size."}}, "decomposition_in_the_gas": {"method": "Single points in Gaussian bases in our DFT code, on PBE0-D3(BJ) structures, for the single steps that a search with the learned potential OrbMol-v2 found likeliest. Saddles have transition-state theory's rates, and bonds that break without one a ceiling, from rejoining at every collision. The rates are for 10 Pa of the vapour in 100 Pa of N2, and are forward ones alone, so less is lost where the products rejoin. Surfaces, chains and routes of several steps aren't counted, and can be far faster. Against 5 measured rates of silanes' and aluminium alkyls' eliminations at high pressure, the rates were off by a mean factor of 18.1 in ωB97M-V, 19.8 in PBE0-D3(BJ) and 86.0 in r²SCAN-D4. As free-energy barriers, in ωB97M-V, 8 differences between them of over 0.2 eV (0.68 on average) were 29% off, and 100% had the right sign. So ωB97M-V missed our pass mark (tenfold, with differences under 50% off and 85% right in sign). No transition metal's rate was checked, nor the slowing at low pressure. These rates aren't in the simulation.", "MoH2Cp2": {"fastest_at_400_°C": "MoH2Cp2 → MoCp2 + H2", "doubts": ["Some of these results are doubtful; see the notes after them."], "log10 of a ceiling on the calculated channels' forward rate per second at 200, 300 and 400 °C": {"ωB97M-V": [-1.3, 1.6, 3.7], "PBE0-D3(BJ)": [-1.9, 1.2, 3.3], "r²SCAN-D4": [-2.4, 0.8, 3.0], "ωB97M(2)": [-4.0, -0.6, 1.8]}, "notes_on_the_results": {"doubts": ["The fastest channel, MoH2Cp2 → MoCp2 + H2, needs a change of spin, so its real rate may be lower by many powers of ten.", "CCSD(T)'s barrier of MoH2Cp2 → MoCp2 + H2 isn't given, as its restricted orbitals can't hold opposed spins."]}}, "SiH4": {"fastest_at_400_°C": "SiH4 → SiH2 + H2", "doubts": ["This molecule is one of the check's. At 837 °C and high pressure, ωB97M-V's rate for single molecules is 7.4 times too slow."], "log10 of the calculated channels' forward rate per second at 200, 300 and 400 °C": {"ωB97M-V": [-13.9, -9.4, -6.3], "PBE0-D3(BJ)": [-14.8, -10.2, -6.9], "r²SCAN-D4": [-15.2, -10.5, -7.2], "ωB97M(2)": [-14.9, -10.2, -7.0], "CCSD(T)": [-14.4, -9.8, -6.7]}}}}, "simulated_growth": {"about": "Simulated every 25 °C. Growth is the metal's atoms a nm² in the last cycle, and counts from 0.15. It's unlimited, as in chemical vapour deposition, if it's over 30 or if a dose of the precursor by itself still deposits over a quarter as much after 200 to 1,900 s of it, on the shared steps, which lack any traps or routes that this cycle's add. That deposit may then still be changing, by tenfold or more. What one reactant deposits otherwise is named at about that share, and etching is a net loss of the metal. Such rates assume an endless supply of gas. Self-limited growth needn't be saturated, since the cycle may clear the residues that stop a reactant by itself. A window is where growth is self-limited, the metal's share of the deposit is within 9 at.% of the film's, the precursor doesn't go on depositing with its residues, and no foreign solid is named. One is named only if it's favoured at the end of every dose (in unlimited growth, of the precursor's), among the elements and the incomplete set of compounds, nearly all binary, that were calculated. The face also has to hold over one atom a nm² of each of its foreign elements, even if only in whole ligands, so a solid may be favoured within a window too. Of several, the one that gains most for each of its atoms is named, though another may be more stable. All four functionals put every checked deposition from a halide, a carbonyl or RuO4 too far uphill, by about half of its enthalpy's mean size, so a lack of growth, or etching, may be false even where they agree.", "doubt": "Any metal from the precursor by itself grows at this compound face's rates, though it would soon cover the face, so such growth may be false. The precursor's carbon has no sink in the model's main runs, so any that stays shuts the face, and limits the growth by assumption. A lack of deposition by the precursor alone, or a window's upper end, is therefore no sign that it's stable. In the other limit, if its carbon can also become graphite with no barrier, which may be too easy, the precursor alone first goes on depositing at 500 °C in rev-vdW-DF2. Only bare C atoms and chains become graphite, so any other fragments can jam the face, and delay that by over 100 K.", "rev-vdW-DF2": {"outcomes": {"50 °C": "no growth of Mo3Si", "75 to 175 °C": "no growth of Mo3Si, with solid SiC favoured", "200 to 250 °C": "no growth of Mo3Si, with solid C favoured", "275 to 650 °C": "no growth of Mo3Si, with solid SiC favoured"}, "°C": [100, 150, 200, 250, 300, 350, 400], "Mo in a cycle": [0, 0, 0, 0, 0, 0, 0], "Si in a cycle": [0, 0, 0, 0, 0, 0, 0], "Mo from the precursor alone, with no sink for its carbon": [0, 0, 0, 0, 0, 0, 0], "Mo from the precursor alone, if its residues can form solids, and its carbon graphite, with no barrier": [0, 0, 0, 0, 0, 0, 0], "still_changing_in_the_last_cycle": "450 to 475 °C", "C left in broken ligands by its first dose": [6.8, 6.7, 7.8, 9.1, 13, 17, 16], "at_400_°C_where_the_cycles_give_no_growth": {"left_on_each_nm2": {"Si*": 18, "C2*": 4.2, "Mo(cyclo[CCHCHCHCH])*": 1.7}, "most_limiting_step": "Mo(cyclo[CCHCHCHCH])* → Mo* + cyclo[CCHCHCHCH]*, in the dose and purge of SiH4. Its barrier on the bare face is 2.49 eV. Made ten times faster both ways, it raises the growth a few cycles later from 0.0012 to 0.011, the most of 17 tried that pile up no residue. Over the last 20 of 200 more cycles the mean growth is 0.0034 with that haste, and 0.0011 without. It makes a bare adatom, which real growth may not need."}}, "r²SCAN+rVV10": {"outcomes": {"50 to 75 °C": "no growth of Mo3Si", "100 to 650 °C": "no growth of Mo3Si, with solid SiC favoured"}, "°C": [100, 150, 200, 250, 300, 350, 400], "Mo in a cycle": [0, 0, 0, 0, 0, 0, 0], "Si in a cycle": [0, 0, 0, 0, 0, 0, 0], "Mo from the precursor alone, with no sink for its carbon": [0, 0, 0, 0, 0, 0, 0], "Mo from the precursor alone, if its residues can form solids, and its carbon graphite, with no barrier": [0, 0, 0, 0, 0, 0, 0], "still_changing_in_the_last_cycle": "500 to 525 °C", "C left in broken ligands by its first dose": [8.8, 8.6, 8.8, 9.4, 11, 16, 17], "at_400_°C_where_the_cycles_give_no_growth": {"left_on_each_nm2": {"Si*": 18, "C2*": 4.1, "Mo(cyclo[CCHCHCHCH])*": 1.8}, "most_limiting_step": "Mo(cyclo[CCHCHCHCH])* → Mo* + cyclo[CCHCHCHCH]*, in the dose and purge of SiH4. Its barrier on the bare face is 2.69 eV. Made ten times faster both ways, it raises the growth a few cycles later from 4.3e-05 to 0.00043, the most of 16 tried that pile up no residue. Over the last 20 of 200 more cycles the mean growth is 0.00041 with that haste, and 4.3e-05 without. It makes a bare adatom, which real growth may not need."}}, "optB88-vdW": {"outcomes": {"50 to 75 °C": "no growth of Mo3Si", "100 to 575 °C": "no growth of Mo3Si, with solid SiC favoured", "600 to 650 °C": "self-limited growth, off the film's composition, with solid SiC favoured; the precursor by itself deposits more if its residues can form MoC"}, "°C": [100, 150, 200, 250, 300, 350, 400], "Mo in a cycle": [0, 0, 0, 0, 0, 0, 0.0092], "Si in a cycle": [0, 0, 0, 0, 0, 0, 0.018], "Mo from the precursor alone, with no sink for its carbon": [0, 0, 0, 0, 0, 0, 0], "Mo from the precursor alone, if its residues can form solids, and its carbon graphite, with no barrier": [0, 0, 0, 0, 0, 0, 0], "still_changing_in_the_last_cycle": "450 °C", "C left in broken ligands by its first dose": [2.3, 2.7, 3.6, 5.6, 8.5, 15, 16], "at_400_°C_where_the_cycles_give_no_growth": {"left_on_each_nm2": {"Si*": 18, "C2*": 2.7, "Mo(cyclo[CCHCHCHCH])*": 2.2}, "most_limiting_step": "None was confirmed. Making Mo(cyclo[CCHCHCHCH])* → Mo* + cyclo[CCHCHCHCH]* ten times faster both ways raises the growth a few cycles later from 0.0092 to 0.073, the most of 17 tried that pile up no residue, but that gain fades. Over the last 20 of 200 more cycles the mean growth is 0.015 with that haste, and 0.0096 without. No other step was followed so long."}}, "RPBE": {"outcomes": {"50 to 100 °C": "no growth of Mo3Si", "125 to 250 °C": "no growth of Mo3Si, with solid SiC favoured", "275 to 300 °C": "no growth of Mo3Si, with solid C favoured", "325 to 650 °C": "no growth of Mo3Si, with solid SiC favoured"}, "°C": [100, 150, 200, 250, 300, 350, 400], "Mo in a cycle": [0, 0, 0, 0, 0, 0, 0], "Si in a cycle": [0, 0, 0, 0, 0, 0, 0.0065], "Mo from the precursor alone, with no sink for its carbon": [0, 0, 0, 0, 0, 0, 0], "Mo from the precursor alone, if its residues can form solids, and its carbon graphite, with no barrier": [0, 0, 0, 0, 0, 0, 0], "C left in broken ligands by its first dose": [0, 0.01, 0.021, 0.037, 0.063, 0.12, 0.27], "at_400_°C_where_the_cycles_give_no_growth": {"left_on_each_nm2": {"Si*": 15, "Mo(cyclo[CCHCHCHCH])*": 1.3, "C2*": 0.81}, "most_limiting_step": "Mo(cyclo[CCHCHCHCH])* → Mo* + cyclo[CCHCHCHCH]*, in the dose and purge of SiH4. Its barrier on the bare face is 2.42 eV. Made ten times faster both ways, it raises the growth a few cycles later from 0.0034 to 0.029, the most of 3 tried that pile up no residue. Over the last 20 of 200 more cycles the mean growth is 0.013 with that haste, and 0.0055 without. It makes a bare adatom, which real growth may not need."}}, "rev-vdW-DF2, if every adsorbate crowds every other": {"50 to 125 °C": "no growth of Mo3Si", "150 to 250 °C": "no growth of Mo3Si, with solid SiC favoured", "275 °C": "no growth of Mo3Si, with solid C favoured", "300 to 450 °C": "no growth of Mo3Si, with solid SiC favoured", "475 to 550 °C": "no growth of Mo3Si", "575 to 625 °C": "no growth of Mo3Si; the precursor by itself deposits more if its residues can form MoC", "650 °C": "no growth of Mo3Si"}}, "one_simulated_cycle": {"about": "Cycle 100 of rev-vdW-DF2's simulation at 400 °C, on each nm². Only the largest amounts are given.", "doses": [{"dose": "MoH2Cp2", "gases_given_off_less_taken_up": {}, "left_after_its_purge": {"Si*": 18, "C2*": 4.2, "Mo(cyclo[CCHCHCHCH])*": 1.7}, "change_in_solids": {}}, {"dose": "SiH4", "gases_given_off_less_taken_up": {"H2(g)": 0.0054}, "left_after_its_purge": {"Si*": 18, "C2*": 4.2, "Mo(cyclo[CCHCHCHCH])*": 1.7}, "change_in_solids": {}}]}, "simulated_window_up_to_400_°C": {"rev-vdW-DF2": "none", "r²SCAN+rVV10": "none", "optB88-vdW": "none", "RPBE": "none", "agreement": "No functional has one.", "rev-vdW-DF2, if every adsorbate crowds every other": "none"}}